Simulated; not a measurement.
{"formula": "RbCl", "space_group": "Fm-3m", "property": "the band gap in the modified Becke–Johnson potential, a semilocal stand-in for a hybrid", "method": {"name": "the mBJ potential, starting from the crystal as relaxed in r²SCAN+rVV10", "program": "VASP 6.6.1", "run_in": "mBJ", "in_general": "Tran and Blaha's potential (2009) is made for gaps. It is self-consistent on the ground state's structure and magnetic order, without spin–orbit coupling. In our tests against measured gaps, it erred by 0.2 eV without bias for 29 common s–p semiconductors, where r²SCAN was 0.55 too low. mBJ averaged 0.7 too low for wide-gap insulators, 0.4 for empty d shells and 1.3 for copper(I). Open d shells can be far off. VASP gives the potential and its levels, and our own scripts find the band edges.", "caveats": ["The authors of mBJ fitted its two parameters to the measured band gaps of 23 solids, and this crystal may have been among them."]}, "structure": {"cell": {"a": 6.547}, "sites": [["Rb", "4a", 0, 0, 0], ["Cl", "4b", 0.5, 0.5, 0.5]], "relaxed_in": "r²SCAN+rVV10", "starting_structure": "a measured one from the Crystallography Open Database"}, "values": {"band_gap_in_mBJ_in_eV": 8.15, "excess_of_the_least_direct_gap_over_the_band_gap_in_mBJ_in_eV": 0}, "notes_on_the_results": {"notes": ["Band gap in mBJ, by VASP, on the structure that r²SCAN+rVV10 gave: 8.15 eV, direct, at Γ.", "The potential's strength c, which follows from the cell's mean of |∇ρ|/ρ, is 1.40. Becke and Johnson's own potential has c = 1.", "Band gap in r²SCAN+rVV10 itself, by our DFT code in the ground state: 5.53 eV, direct, at Γ."]}, "run_times": {"this_calculation": ["VASP, mBJ ground state and band-edge search (2 atoms, 5×5×5 k-mesh): 26 s on 16 vCPUs (AMD EPYC)."]}}